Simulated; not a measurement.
{"formula": "NaAgRuBr6", "space_group": "P-31c", "property": "relaxed structure and formation energy", "method": {"name": "r²SCAN+rVV10", "program": "dft"}, "notes": ["A learned potential took the relaxation's first steps, and DFT finished it. No distortion of lower symmetry was looked for, except any that an order of spins or orbitals brings, so the crystal may be unstable against one.", "The hull is built from a list of measured and predicted phases of these elements, in the same method. Most of those were relaxed by a learned potential and then loosely by DFT, which in a few left the potential's cell as it was.", "In our tests the cohesive energies of 22 transition metals missed by 0.4 eV per atom on average, and a compound carries its elements' errors in proportion.", "The formation energy is relative to bcc Na, fcc Ag, hcp Ru and solid Br₂.", "Our list of phases has no other structure of this formula, so none was compared.", "Its gap is called direct or indirect in the zone of the magnetic cell, which is twice as large as the crystal's primitive cell and folds its bands.", "Without a U, the gap in r²SCAN+rVV10 of a compound with moments on an open d shell can be several times too narrow.", "The calculation leaves out spin–orbit coupling, which is strong on Ru, and can change or remove the moments, and with them the order and any gap.", "r²SCAN+rVV10 can choose the wrong magnetic order, or give one to a crystal that really has none."], "caution": "Some of these results are doubtful; see the notes after them.", "structure": {"cell": {"a": 6.848, "c": 11.809}, "sites": [["Na", "2c", "1/3", "2/3", 0.25], ["Ag", "2b", 0, 0, 0], ["Ru", "2d", "2/3", "1/3", 0.25], ["Br", "12i", 0.0385, 0.3687, 0.6261]], "relaxed_in": "r²SCAN+rVV10", "before_relaxation": {"source": "a calculated one from the Alexandria database", "space_group": "P-31c", "cell": {"a": 7.009, "c": 11.915}, "sites": [["Na", "2c", "1/3", "2/3", 0.25], ["Ag", "2b", 0, 0, 0], ["Ru", "2d", "2/3", "1/3", 0.25], ["Br", "12i", 0.0424, 0.3735, 0.6265]]}}, "values": {"formation_energy_eV_per_atom": -0.66, "energy_above_hull_meV_per_atom": 31, "cohesive_energy_eV_per_atom": 2.87, "band_gap_eV": 0.29, "gap_is_direct": false, "least_direct_gap_eV": 0.31, "density_g_per_cm3": 4.93, "volume_Å3_per_atom": 26.64, "magnetic_order": "antiferromagnetic", "kind_of_order_is_decided_in_this_method": true, "net_moment_μB_per_formula_unit": 0.0, "dimensions_of_bonding": 3, "is_polar": false, "nearest_neighbours_Å": {"Ru–Br": 2.5, "Ag–Br": 2.83, "Na–Br": 2.84}, "neighbours": {"Na": "6 Br at 2.84 Å [NaBr₆ octahedron, angles 78 to 96°]", "Ag": "6 Br at 2.83 Å [AgBr₆ octahedron, angles 85 to 95°]", "Ru": "6 Br at 2.50 Å [RuBr₆ octahedron]", "Br": "1 Ru at 2.50 Å, 1 Ag at 2.83 Å and 1 Na at 2.84 Å"}, "shortest_distances_of_other_pairs_Å": {"Na–Ru": 3.95}, "lowest_mixture_of_other_formulas": [{"formula": "RuBr4", "space_group": "Pbca", "share_of_atoms": 0.444, "formation_energy_eV_per_atom": -0.344, "structure_is_by_analogy": true}, {"formula": "Ag5Br6", "space_group": "C2/m", "share_of_atoms": 0.244, "formation_energy_eV_per_atom": -0.418, "structure_is_from": "Alexandria"}, {"formula": "NaBr", "space_group": "Fm-3m", "share_of_atoms": 0.222, "formation_energy_eV_per_atom": -1.8, "structure_is_from": "the Materials Project"}, {"formula": "RuBr3", "space_group": "Pmmn", "share_of_atoms": 0.089, "formation_energy_eV_per_atom": -0.405, "structure_is_from": "the Materials Project"}], "energy_above_that_mixture_meV_per_atom": 31}, "notes_on_the_results": {"notes": ["Through its 6 Br, Na shares edges with 3 Ru, and corners with 6 Ag. Through its 6 Br, Ag shares corners with 6 Na and 6 Ru. Through its 6 Br, Ru shares edges with 3 Na, and corners with 6 Ag.", "The starting structure's symmetry leaves electrons in a partly filled degenerate level, so strains that split it were tried too, and led to this state.", "A distortion to a lower symmetry shifts atoms by up to 0.02 Å, which is averaged out in the structure that is given."], "on_the_method": {"known_error": "On compounds with a large volume per atom in our tests, it missed measured formation enthalpies by 0.06 eV per atom and volumes by 1.7% on average. Its competing phases and elements may have used any of our builds. Put on one zero, their energies agreed within 0.13 meV per atom in nine of ten, but about one magnetic run in fifty ended in another state."}}, "run_times": {"relaxation_and_ground_state": ["The learned potential PET-MAD, first guess at the structure, which DFT may not use (18 atoms): 10 s on 4 vCPUs (AMD EPYC).", "r²SCAN+rVV10 single point, 2 runs (18 atoms): 11 s (48 k-points, light settings) and 19 s (32 k-points, spin-polarised) on 4 vCPUs (Intel Xeon).", "r²SCAN+rVV10 single point, 25 runs (spin-polarised): from 6 s (18 atoms, 48 k-points, light settings) to 2.6 min (36 atoms, 160 k-points) on 16 vCPUs (Intel Xeon), summing to 15 min.", "r²SCAN+rVV10 relaxation, 5 runs (spin-polarised): from 29 s (18 atoms, 96 k-points, 5 steps) to 3.2 min (36 atoms, 36 k-points, 6 steps) on 16 vCPUs (Intel Xeon), summing to 7.3 min.", "r²SCAN+rVV10 single point with band energies, 2 runs (36 atoms, 48 k-points, spin-polarised): 2.7 min (bands at 18 k-points) and 4.2 min (bands at 69 k-points) on 16 vCPUs (Intel Xeon).", "Together these used 8.0 vCPU-hours."]}}